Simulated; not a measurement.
{"formula": "Ta2V3Si", "space_group": "P6_3/mmc", "property": "pair of antisites", "of": {"defect": "Si and V on each other's sites", "charge": 0}, "method": {"name": "r²SCAN supercell, relaxed in a fixed cell", "program": "dft", "known_error": "It wasn't checked against measurement; in our tests larger cells changed it by up to 0.52 eV, and may change it by more where the two atoms aren't neighbours or leave their sites."}, "notes": ["Two nearby atoms of unlike elements, from among Si, Ta and V, were exchanged in a supercell of 48 atoms that repeats every 9.7 Å, and all atoms were relaxed in the fixed cell.", "The values leave out spin–orbit coupling."], "values": {"energy_to_exchange_two_nearby_atoms_eV": 0.08}, "structure": {"cell": {"a": 4.915, "c": 8.349}, "sites": [["Ta", "4f", "1/3", "2/3", 0.0616], ["V", "6h", 0.8292, 0.6584, 0.25], ["Si", "2a", 0, 0, 0]], "relaxed_in": "r²SCAN", "starting_structure": "a calculated one from the Materials Project"}, "ground_state": {"method": "r²SCAN", "program": "dft", "energy_above_hull_meV_per_atom": 36, "magnetic_order": "none"}, "notes_on_the_results": {"notes": ["The cheapest pair is Si–V (2.54 Å), whose exchange takes 0.08 eV.", "The mean distance to the atoms that were nearest to each site goes from 2.54 to 2.54 Å with V on Si's site (1 Si and 5 V) and from 2.49 to 2.52 Å with Si on V's site (5 V and 1 Si, which end at 2.43 to 2.65 Å).", "A learned potential (PET-OMat) gave DFT its first guesses, and found no other low minimum by pushing the atoms around this pair, leaving aside any in which it goes back. Also relaxed: Ta–V (2.95 Å), 1.28 eV higher; Ta–V (2.92 Å), 1.28 eV higher. That comparison is only on the relaxation's coarser k-points. A further pair was relaxed only with that potential, which puts Si–Ta (2.88 Å) higher, though it can misrank them."]}, "run_times": {"this_property": ["The learned potential PET-OMat, relaxations of a supercell with an antisite pair (48 atoms, 4 defect positions): 18 s on 16 vCPUs (AMD EPYC).", "r²SCAN relaxation in a fixed cell, 4 runs (48 atoms, 3×3×3 k-mesh): from 33 s to 49 s (both of those: 5 steps) on 16 vCPUs (AMD EPYC), summing to 2.7 min.", "r²SCAN single point, 7 runs (48 atoms): from 55 s to 3.2 min (both of those: 3×3×3 k-mesh, spin-polarised) on 16 vCPUs (AMD EPYC), summing to 12 min.", "r²SCAN single point, 2 runs (12 atoms): 10 s (108 k-points) and 22 s (864 k-points) on 4 vCPUs (AMD EPYC).", "Together these used 4.1 vCPU-hours.", "Its runs, timed or not, include those on the perfect crystal."]}}